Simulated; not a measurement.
{"material": "amorphous SiO₂/largely crystalline HfO₂ with an oxide layer of 50% Ra and 50% Th", "family": "dipole layers between amorphous silica and largely crystalline hafnia", "design": {"dopant": "Ra", "codopant": "Th", "share": 50}, "added_cations_1e14_per_cm2": {"Ra": 3.63, "Th": 3.63}, "method": "Learned potentials made this structure. NEP89 quenched the two films, and PET-MAD relaxed them, and then, with every mass set to 25 u, melted the middle of the stack at 5000 K, held it at 3200 K for 4.5 ps, cooled it to 1400 K in 9 ps and then to 100 K, and relaxed it. r²SCAN at 500 eV (PAW, Γ point, dipole correction) then relaxed it for up to 12 steps, towards 0.12 eV/Å. Atoms tagged 0 stayed where the potentials put them, and those tagged 2 moved as one body. The undoped stacks' and crystalline oxides' values were calculated beforehand in the DFT code, with the same PAW files. A threshold shift is the vacuum step of a blank, which is the same stack with a layer of HfO₂, less this stack's.", "check_against_measurements": "This method missed its check: for six elements, differences between mean shifts were 0.32 V off, where 0.25 was allowed and predicting no change gives 0.44. That supports a large change's direction, and not its size. The other quantities are unchecked. No measured shift was compared for Ra. No measured shift was compared for Th.", "limits": "There is no silicon channel, gate metal or fixed charge, and the layer was put at the interface by hand. The potentials have no explicit long-range electrostatics. PET-MAD's energies favour large dipoles more than r²SCAN's do, so it probably exaggerates differences between layers. The slab's free faces can set its gap. The melt's height is fixed by an assumed volume for each oxide, which the added thickness mostly repeats.", "note": "This is one small glass. Its step scatters from glass to glass by 0.6 to 1.2 V, depending on the layer, so only the mean of many is a prediction. A state's shares are as the DFT code divides it among the atoms, and another division would give other shares.", "zero_of_the_shifts": "The blank only adds HfO₂ to HfO₂, which should shift nothing, yet its vacuum step lies 0.26 ± 0.05 V from that of the stack with no layer, for an unknown cause. So the zero of these shifts is unsure by about that much, and those from the blank were mostly more negative than the measured ones.", "threshold_shift_of_all_cells_V": {"mean": -0.759, "standard_error": 0.076, "cells": 128, "mean_from_the_stack_with_no_layer": -0.494}, "r2SCAN": {"vacuum_step_hafnia_less_silica_eV": -2.46, "slab_gap_eV": 3.059, "highest_filled_state_shares": {"O": 0.95, "Si": 0.04, "Hf": 0.0, "Th": 0.01, "Ra": 0.0}, "lowest_empty_state_shares": {"O": 0.42, "Si": 0.0, "Hf": 0.36, "Th": 0.22, "Ra": 0.0}, "threshold_shift_V": 1.509, "largest_force_left_eV_per_angstrom": 0.387, "dopants": {"Ra": {"effective_coordination_number": 6.87, "oxygen_bond_angstrom": 2.834, "share_of_its_oxygens_on_Si": 0.21, "share_of_its_oxygens_on_Hf": 0.86}, "Th": {"effective_coordination_number": 5.13, "oxygen_bond_angstrom": 2.314, "share_of_its_oxygens_on_Si": 0.54, "share_of_its_oxygens_on_Hf": 0.58}}, "Si_O_Si_bridges": 41, "oxygens_on_one_Si": 14, "O_O_bonds": 0}, "structure_from_the_learned_potentials": {"cell_angstrom": [10.5, 10.5, 30.0], "elements": "O O O O Si O O Si O O O Si O O Si O O Si O O O O O O O O O O Si O Si O Si O O Si O Si O O O O Si O Si O O Si O O Si Si Si O O Si O O O O O Si Si O Si Si O Si Si Si O O O O O O O O O O Hf Hf Hf Hf Hf O Hf O O Hf Hf O O O O O O O O Hf O O O Hf Hf O Hf O O Hf Hf O Hf O O Hf O O O O O O Hf O O Hf Hf Hf O O Hf Hf Hf O Hf O O O O O O O O O O Th O O O O O Th O O Ra O Ra Th Th Ra O Ra O O", "tags": "01000010101100001000110010110110011101110110101010101000111111100011011021212121222121112212122222112212122111122221211112211211211122221111122111111111111111111111", "positions_angstrom": [[1.927, 1.31, 7.701], [2.554, 8.23, 16.011], [3.949, 4.829, 5.93], [0.362, 1.265, 5.58], [1.901, 1.433, 6.068], [4.692, 8.739, 5.446], [6.76, 6.211, 12.251], [2.369, 4.428, 6.06], [5.242, 1.046, 11.646], [0.579, 6.617, 7.503], [8.648, 5.034, 11.25], [0.931, 8.491, 15.771], [9.398, 4.539, 7.281], [5.057, 4.369, 8.13], [8.849, 8.543, 6.125], [2.846, 0.21, 5.553], [0.766, 8.993, 14.269], [0.757, 1.27, 8.817], [10.086, 7.746, 5.404], [2.122, 8.178, 5.924], [7.909, 1.818, 12.261], [2.301, 8.419, 10.685], [7.41, 8.107, 5.492], [7.438, 3.297, 8.506], [3.846, 3.993, 12.975], [5.612, 6.641, 6.739], [4.778, 8.221, 9.936], [0.467, 0.79, 12.979], [5.364, 5.053, 6.699], [10.403, 3.323, 12.009], [2.96, 5.316, 12.484], [6.166, 9.104, 7.564], [8.04, 3.655, 7.029], [1.974, 4.708, 11.343], [0.128, 5.018, 9.618], [8.887, 8.59, 9.269], [9.86, 1.13, 8.013], [4.7, 0.298, 12.895], [0.055, 9.054, 11.834], [0.87, 2.615, 9.74], [2.357, 2.89, 5.506], [8.297, 10.035, 9.647], [7.603, 6.199, 10.844], [6.804, 4.389, 6.218], [3.236, 2.88, 14.032], [1.598, 4.3, 7.515], [1.088, 0.136, 9.905], [5.981, 8.136, 6.256], [4.128, 9.252, 12.431], [1.528, 5.65, 5.305], [0.236, 2.346, 13.289], [9.491, 1.085, 6.425], [6.233, 4.234, 9.267], [8.904, 10.156, 5.974], [3.611, 9.394, 7.752], [0.962, 7.053, 5.986], [3.81, 6.627, 11.893], [10.489, 8.365, 9.435], [8.183, 7.606, 10.357], [8.813, 9.83, 13.68], [6.74, 5.734, 9.534], [3.771, 8.138, 11.22], [10.342, 9.802, 13.217], [8.875, 8.168, 7.699], [4.966, 9.235, 8.642], [0.256, 5.11, 8.019], [9.485, 2.493, 14.31], [0.707, 3.926, 10.676], [3.306, 9.262, 6.152], [0.89, 9.144, 10.468], [5.31, 0.191, 9.223], [8.444, 2.309, 6.205], [2.496, 6.563, 24.633], [5.966, 10.427, 21.062], [2.492, 1.314, 24.636], [7.367, 7.519, 16.69], [5.994, 9.003, 24.692], [0.259, 7.637, 19.961], [4.241, 1.353, 22.682], [4.588, 4.975, 18.67], [9.494, 5.192, 23.162], [4.244, 2.606, 24.266], [0.745, 7.855, 24.263], [0.68, 5.438, 19.749], [7.743, 7.856, 24.263], [2.495, 0.094, 21.055], [1.168, 1.806, 20.63], [9.303, 5.532, 20.939], [7.743, 1.356, 22.681], [0.744, 2.605, 24.264], [8.86, 6.171, 16.655], [2.494, 9.004, 24.695], [2.555, 5.238, 20.94], [0.745, 4.077, 22.875], [0.74, 1.354, 22.68], [2.494, 3.755, 24.693], [9.492, 6.56, 24.634], [7.741, 6.605, 22.679], [5.577, 2.463, 20.162], [4.294, 0.92, 20.364], [5.992, 6.562, 24.633], [9.494, 3.751, 24.687], [0.473, 3.48, 19.952], [2.496, 10.442, 23.167], [7.659, 0.976, 14.087], [5.994, 1.313, 24.636], [5.994, 5.192, 23.163], [8.291, 2.836, 19.672], [2.214, 8.912, 18.551], [0.344, 9.398, 18.729], [7.578, 1.162, 20.455], [7.743, 9.329, 22.876], [5.994, 10.442, 23.166], [9.494, 9.0, 24.687], [5.994, 3.754, 24.69], [7.826, 4.761, 19.73], [4.242, 6.603, 22.677], [3.715, 1.323, 13.768], [7.186, 6.807, 19.497], [6.093, 4.95, 21.024], [4.827, 8.015, 18.562], [4.244, 4.077, 22.876], [4.243, 7.854, 24.264], [6.041, 3.407, 10.605], [8.486, 5.2, 15.055], [7.744, 2.606, 24.264], [5.814, 6.398, 17.852], [7.457, 9.654, 17.24], [4.244, 9.327, 22.877], [7.193, 4.875, 17.702], [3.856, 9.257, 17.401], [4.326, 4.159, 20.43], [9.495, 10.442, 23.164], [0.748, 9.328, 22.877], [2.494, 5.191, 23.163], [7.743, 4.078, 22.875], [5.941, 10.411, 13.889], [0.511, 0.852, 19.044], [7.144, 0.46, 18.673], [9.175, 10.406, 20.971], [5.597, 9.645, 16.485], [9.494, 1.31, 24.636], [0.743, 6.603, 22.679], [0.305, 9.624, 16.745], [1.779, 5.51, 18.103], [7.83, 4.063, 13.046], [2.318, 5.859, 13.876], [1.594, 2.899, 13.98], [3.484, 3.456, 15.546], [4.726, 6.308, 16.17], [9.57, 5.259, 18.35], [2.595, 5.67, 16.07], [4.053, 0.45, 18.461], [3.001, 2.552, 20.329], [9.918, 2.454, 17.107], [6.748, 2.737, 14.573], [3.241, 7.841, 20.611], [6.917, 1.241, 10.2], [8.593, 7.927, 20.692], [5.921, 7.698, 14.1], [0.188, 7.049, 16.098], [5.594, 2.558, 16.923], [8.134, 0.598, 16.102], [8.853, 8.845, 18.572]]}, "structure_after_r2SCAN": {"cell_angstrom": [10.5, 10.5, 30.0], "elements": "O O O O Si O O Si O O O Si O O Si O O Si O O O O O O O O O O Si O Si O Si O O Si O Si O O O O Si O Si O O Si O O Si Si Si O O Si O O O O O Si Si O Si Si O Si Si Si O O O O O O O O O O Hf Hf Hf Hf Hf O Hf O O Hf Hf O O O O O O O O Hf O O O Hf Hf O Hf O O Hf Hf O Hf O O Hf O O O O O O Hf O O Hf Hf Hf O O Hf Hf Hf O Hf O O O O O O O O O O Th O O O O O Th O O Ra O Ra Th Th Ra O Ra O O", "tags": "01000010101100001000110010110110011101110110101010101000111111100011011021212121222121112212122222112212122111122221211112211211211122221111122111111111111111111111", "positions_angstrom": [[1.927, 1.31, 7.701], [2.997, 8.18, 15.639], [3.949, 4.829, 5.93], [0.362, 1.265, 5.58], [1.901, 1.433, 6.068], [4.692, 8.739, 5.446], [7.225, 6.026, 12.375], [2.369, 4.428, 6.06], [5.355, 0.952, 11.632], [0.579, 6.617, 7.503], [8.699, 4.618, 11.074], [1.39, 8.459, 15.472], [9.398, 4.539, 7.281], [5.057, 4.369, 8.13], [8.849, 8.543, 6.125], [2.846, 0.21, 5.553], [1.083, 8.752, 13.938], [0.757, 1.27, 8.817], [10.086, 7.746, 5.404], [2.122, 8.178, 5.924], [8.069, 1.755, 12.24], [2.33, 8.423, 10.752], [7.41, 8.107, 5.492], [7.438, 3.297, 8.506], [3.964, 3.906, 12.88], [5.612, 6.641, 6.739], [4.781, 8.199, 9.924], [0.75, 0.661, 12.875], [5.364, 5.053, 6.699], [10.597, 3.282, 12.094], [3.05, 5.236, 12.463], [6.166, 9.104, 7.564], [8.04, 3.655, 7.029], [2.055, 4.686, 11.304], [0.208, 5.063, 9.626], [8.965, 8.469, 9.285], [9.86, 1.13, 8.013], [4.87, 0.201, 12.888], [-0.014, 9.041, 11.684], [0.799, 2.625, 9.724], [2.357, 2.89, 5.506], [8.244, 9.817, 9.769], [7.802, 5.942, 10.843], [6.804, 4.389, 6.218], [3.449, 2.807, 13.995], [1.598, 4.3, 7.515], [1.16, 0.172, 9.92], [5.981, 8.136, 6.256], [4.236, 9.185, 12.451], [1.528, 5.65, 5.305], [0.492, 2.191, 13.271], [9.491, 1.085, 6.425], [6.19, 4.169, 9.282], [8.904, 10.156, 5.974], [3.611, 9.394, 7.752], [0.962, 7.053, 5.986], [3.881, 6.585, 11.902], [10.602, 8.448, 9.284], [8.524, 7.254, 10.275], [9.12, 9.766, 13.804], [6.682, 5.645, 9.703], [3.81, 8.111, 11.235], [10.554, 9.7, 13.118], [8.875, 8.168, 7.699], [4.966, 9.235, 8.642], [0.256, 5.11, 8.019], [9.743, 2.245, 14.294], [0.744, 3.932, 10.67], [3.306, 9.262, 6.152], [0.95, 9.155, 10.402], [5.327, 0.185, 9.216], [8.444, 2.309, 6.205], [2.463, 6.34, 24.49], [5.901, 10.325, 20.95], [2.458, 1.091, 24.493], [7.539, 7.203, 16.53], [5.96, 8.78, 24.549], [0.46, 7.324, 19.73], [4.208, 1.13, 22.539], [4.338, 5.056, 18.511], [9.461, 4.969, 23.018], [4.211, 2.384, 24.123], [0.712, 7.632, 24.12], [0.698, 5.103, 19.579], [7.709, 7.633, 24.12], [2.479, -0.163, 20.895], [1.094, 1.478, 20.454], [9.368, 5.289, 20.841], [7.71, 1.133, 22.538], [0.711, 2.382, 24.121], [9.331, 6.26, 16.638], [2.461, 8.781, 24.552], [2.486, 5.021, 20.776], [0.712, 3.854, 22.732], [0.707, 1.132, 22.537], [2.461, 3.532, 24.55], [9.459, 6.337, 24.491], [7.708, 6.383, 22.536], [5.415, 2.331, 19.759], [4.242, 0.77, 20.192], [5.959, 6.339, 24.49], [9.461, 3.528, 24.544], [0.379, 3.163, 19.817], [2.463, 10.219, 23.024], [7.879, 0.866, 14.04], [5.96, 1.09, 24.493], [5.96, 4.969, 23.02], [8.256, 2.544, 19.693], [2.422, 8.346, 18.208], [0.645, 9.115, 18.303], [7.642, 0.818, 20.351], [7.71, 9.106, 22.733], [5.961, 10.219, 23.023], [9.461, 8.777, 24.544], [5.961, 3.531, 24.547], [7.759, 4.471, 19.704], [4.208, 6.38, 22.534], [3.968, 1.252, 13.825], [7.305, 6.599, 19.423], [5.989, 4.73, 20.874], [5.109, 7.861, 18.414], [4.21, 3.854, 22.733], [4.21, 7.631, 24.12], [5.893, 3.228, 10.5], [9.133, 4.984, 15.261], [7.711, 2.384, 24.121], [5.968, 6.166, 17.709], [7.611, 9.377, 17.068], [4.211, 9.104, 22.734], [6.926, 4.389, 17.896], [4.094, 9.027, 17.227], [4.241, 3.991, 20.152], [9.462, 10.219, 23.021], [0.714, 9.105, 22.734], [2.461, 4.969, 23.02], [7.71, 3.855, 22.732], [6.174, 10.308, 13.793], [0.6, 0.516, 18.824], [7.282, -0.105, 18.682], [9.267, 10.186, 20.861], [5.786, 9.456, 16.281], [9.461, 1.087, 24.493], [0.71, 6.38, 22.536], [0.847, 9.683, 16.396], [1.46, 4.852, 17.759], [8.231, 3.957, 13.153], [2.408, 5.685, 13.885], [1.818, 2.753, 13.987], [3.735, 3.411, 15.484], [4.939, 6.185, 16.03], [9.415, 5.176, 18.318], [2.832, 5.515, 16.073], [4.048, 0.197, 18.31], [2.896, 2.346, 20.246], [9.963, 2.488, 17.02], [7.079, 2.673, 14.585], [3.39, 7.62, 20.438], [6.974, 1.204, 10.175], [8.864, 7.622, 20.43], [6.014, 7.6, 13.999], [0.633, 7.107, 16.066], [5.722, 2.137, 16.834], [8.189, 0.463, 16.116], [9.231, 8.416, 18.113]]}, "run_times": ["melt and quench of 2 cells with the learned potential PET-MAD, 64 runs (164 atoms): 2,146 to 8,077 s each on 4 vCPUs (AMD EPYC, Intel Xeon).", "r²SCAN relaxation, 128 runs (164 atoms): 296 to 2,464 s each on 16 vCPUs (AMD EPYC, Intel Xeon).", "HSE06 single point, 4 runs (164 atoms): 992 to 1,272 s each on 16 vCPUs (Intel Xeon)."]}